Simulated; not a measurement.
{"formula": "Te3Cl2", "space_group": "P2_1/c", "property": "band gap under pressure", "method": {"name": "r²SCAN+rVV10, from cells of slightly less and more volume with the shape and atoms relaxed, at 0 K", "program": "dft", "known_error": "In our tests of r²SCAN on nine mostly stiff crystals without moments, the gap's dE/d ln V was on average 1.0 eV from the measured one and its dE/dP 7 meV per GPa, though a soft crystal's error per GPa can be many times that."}, "notes": ["Its molecules, chains or layers are only weakly bound to one another, so the modulus, and any slope per GPa, is rough.", "The slopes leave out spin–orbit coupling, which can change them.", "The remaining notes are on the crystal's structure and ground state.", "The gap in r²SCAN+rVV10 is typically 20 to 30% too narrow, by our tests."], "structure": {"cell": {"a": 7.111, "b": 8.686, "c": 11.315, "beta": 117.98}, "sites": [["Te", "4e", 0.0096, 0.2462, 0.415], ["Te", "4e", 0.3005, 0.6595, 0.3547], ["Te", "4e", 0.3063, 0.1469, 0.8295], ["Cl", "4e", 0.2188, 0.5128, 0.6683], ["Cl", "4e", 0.2432, 0.0094, 0.4857]], "relaxed_in": "r²SCAN+rVV10", "starting_structure": "a measured one from the Crystallography Open Database"}, "values": {"gap_slope_with_pressure_meV_per_GPa": -66.1, "gap_slope_with_log_volume_eV": 1.22, "least_direct_gap_slope_with_log_volume_eV": 1.26, "hydrostatic_bulk_modulus_GPa": 18.5}, "ground_state": {"method": "r²SCAN+rVV10", "program": "dft", "energy_above_hull_meV_per_atom": 0, "band_gap_eV": 1.5, "band_gap_with_spin_orbit_eV": 1.44, "magnetic_order": "none"}, "notes_on_the_results": {"notes": ["With 2% less and more volume (steps of 0.02 in ln V), and the shape and atoms relaxed, the pressure changes by +0.40 and −0.34 GPa, which is a bulk modulus of 18.5 GPa. Each 1% of volume changes a by 0.44%, b by 0.19% and c by 0.45%, and the angles too.", "The r²SCAN+rVV10 gap changes by −24 meV when squeezed and by +25 meV when stretched, so dE/d ln V is 1.22 eV and dE/dP is −66.1 meV per GPa.", "The least direct gap changes by −26 meV when squeezed and by +24 meV when stretched, so its dE/d ln V is 1.26 eV and its dE/dP is −67.9 meV per GPa."]}, "run_times": {"this_property": ["r²SCAN+rVV10 relaxation in a fixed cell, 9 runs (20 atoms, 72 k-points): from 18 s (4 steps) to 61 s (7 steps) on 16 vCPUs (AMD EPYC), summing to 4.8 min.", "r²SCAN+rVV10 single point with band energies, 3 runs (20 atoms, 16 k-points, bands at 51 k-points): 13 to 20 s each on 16 vCPUs (AMD EPYC), summing to 52 s.", "Together these used 91 vCPU-minutes."]}}